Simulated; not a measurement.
{"formula": "Cu2Sb", "space_group": "P4/nmm", "property": "relaxed structure and ground state", "method": {"name": "LAK", "program": "VASP 6.6.1", "in_general": "The crystal is relaxed with density functional theory in VASP, a plane-wave PAW code, using LAK, a meta-GGA functional, with spin. DFT starts from a learned potential's guess (PET-MAD or PET-OMat) where that lies near the starting structure, and from the starting structure too where the guess goes far. A few collinear magnetic orders are tried wherever a moment survives, and the relaxation keeps the starting symmetry unless such an order lowers it. All this is at 0 K, for perfectly ordered crystals, without zero-point energy, spin–orbit coupling, a Hubbard U or long-range dispersion forces. VASP gives the energies, forces and stresses, and our own optimiser moves the atoms and the cell, with the stress corrected for the finite cutoff."}, "values": {"volume_Å3_per_atom": 17.23, "density_g_per_cm3": 7.99, "formation_energy_eV_per_atom": 0.042, "band_gap_eV": 0.0, "magnetic_order": "none"}, "structure": {"origin_choice": 2, "cell": {"a": 4.081, "c": 6.207}, "sites": [["Cu", "2a", 0.75, 0.25, 0], ["Cu", "2c", 0.25, 0.25, 0.2634], ["Sb", "2c", 0.25, 0.25, 0.705]], "relaxed_in": "LAK", "starting_structure": "a measured one from the Crystallography Open Database", "before_relaxation": {"space_group": "P4/nmm", "origin_choice": 2, "cell": {"a": 4.001, "c": 6.104}, "sites": [["Cu", "2a", 0.75, 0.25, 0], ["Cu", "2c", 0.25, 0.25, 0.27], ["Sb", "2c", 0.25, 0.25, 0.7]]}}, "measured": ["Measured at an unlisted temperature: a = 4.001 Å and c = 6.104 Å (Zeitschrift für Kristallographie 171, 23, 1985; COD 9008317). The relaxed volume is 5.8% larger. In the measured cell, the relaxed fractional coordinates put every atom within 0.04 Å of its measured place."], "notes_on_the_results": {"notes": ["Relaxed Cu₂Sb: space group P4/nmm, 6 atoms in the primitive cell, 17.23 Å³ per atom, 7.99 g/cm³", "Neighbours: Cu1 has 8 Cu (4 at 2.61 and 4 at 2.89 Å) and 4 Sb at 2.74 Å [cuboctahedron]. Cu2 has 4 Cu at 2.61 Å and 5 Sb (1 at 2.74 and 4 at 2.89 Å). Sb has 9 Cu (5 at 2.74 and 4 at 2.89 Å). The shortest Sb–Sb distance is 3.85 Å.", "Formation energy: 0.042 eV per atom, from fcc Cu (space group Fm-3m) and rhombohedral Sb (space group R-3m).", "Magnetism: no moments. No lower state came from starting with parallel spins.", "Band gap (LAK): none, so it is a metal. The density of states at the Fermi level, averaged over about 0.1 eV, is 0.29 per eV per atom."]}, "run_times": {"this_calculation": ["VASP, LAK single point, 4 runs (6 atoms): from 52 s (75 k-points, spin-polarised, light settings) to 2.5 min (490 k-points) on 4 vCPUs (AMD EPYC), summing to 6.6 min.", "The learned potential PET-OMat, finite-difference Hessian to precondition DFT's relaxation, 2 runs (6 atoms): 9 to 12 s each on 4 vCPUs (AMD EPYC).", "VASP, LAK relaxation (6 atoms, 192 k-points, 6 steps): 6.0 min on 4 vCPUs (AMD EPYC).", "VASP, LAK relaxation (6 atoms, 490 k-points, 3 steps): 3.5 min on 16 vCPUs (AMD EPYC).", "VASP, LAK single point with band energies (6 atoms, 400 k-points, bands at 123 k-points): 2.9 min on 16 vCPUs (AMD EPYC).", "Together these used 2.6 vCPU-hours."]}}